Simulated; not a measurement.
{"formula": "Na2NiAlO4", "space_group": "P2/m", "property": "relaxed structure and formation energy", "method": {"name": "r²SCAN+U (U = 2.4 eV on Ni)", "program": "dft", "known_error": "On oxides and halides with a U in our tests, it missed measured formation enthalpies by 0.03 eV per atom and volumes by 1% on average. Its competing phases and elements may have used any of our builds. Put on one zero, their energies agreed within 0.13 meV per atom in nine of ten, but about one magnetic run in fifty ended in another state."}, "notes": ["A learned potential took the relaxation's first steps, and DFT finished it. No distortion of lower symmetry was looked for, except any that an order of spins or orbitals brings, so the crystal may be unstable against one.", "The hull is built from a list of measured and predicted phases of these elements, in the same method. Most of those were relaxed by a learned potential and then loosely by DFT, which in a few left the potential's cell as it was.", "The energies of the metals with a U, and of O₂, F₂ and Cl₂, each have a shift that is fitted to measured formation enthalpies.", "A label such as Na1 counts that element's sites, in the structure's order.", "The formation energy is relative to bcc Na, Ni's fitted energy, fcc Al and O₂'s fitted energy.", "Our list of phases has no other structure of this formula, so none was compared.", "In our tests on oxides, the gap in r²SCAN with a U missed measured ones by 0.5 eV on average, and was about as often too wide as too narrow.", "r²SCAN+U can choose the wrong magnetic order, or give one to a crystal that really has none."], "caution": "Some of these results are doubtful; see the notes after them.", "values": {"formation_energy_eV_per_atom": -2.099, "energy_above_hull_meV_per_atom": 25, "band_gap_eV": 0.32, "gap_is_direct": false, "least_direct_gap_eV": 0.56, "density_g_per_cm3": 4.22, "volume_Å3_per_atom": 9.62, "magnetic_order": "ferromagnetic", "kind_of_order_is_decided_in_this_method": false, "net_moment_μB_per_formula_unit": 1.0, "dimensions_of_bonding": 3, "is_polar": false, "nearest_neighbours_Å": {"Al–O": 1.91, "Ni–O": 1.92, "Na–O": 2.28}, "neighbours": {"Na1": "6 O (4 at 2.31 and 2 at 2.43 Å) [NaO₆ octahedron, angles 76 to 104°]", "Na2": "6 O (2 at 2.28 and 4 at 2.33 Å) [NaO₆ octahedron, angles 75 to 105°]", "Ni": "6 O (4 at 1.92 and 2 at 2.14 Å) [NiO₆ octahedron, uneven bonds, angles 82 to 98°]", "Al": "6 O (4 at 1.91 and 2 at 1.99 Å) [AlO₆ octahedron, angles 84 to 96°]", "O1": "2 Ni at 1.92 Å, 1 Al at 1.99 Å and 3 Na (2 at 2.33 and 1 at 2.43 Å)", "O2": "2 Al at 1.91 Å (96° apart), 1 Ni at 2.14 Å and 3 Na (1 at 2.28 and 2 at 2.31 Å)"}, "shortest_distances_of_other_pairs_Å": {"Na–Na": 2.84, "Ni–Ni": 2.84, "Al–Al": 2.84, "Ni–Al": 2.94, "Na–Ni": 3.1, "Na–Al": 3.1}, "lowest_mixture_of_other_formulas": [{"formula": "NaAlO2", "space_group": "Pna2_1", "share_of_atoms": 0.5, "formation_energy_eV_per_atom": -2.888, "structure_is_from": "the Materials Project"}, {"formula": "NaNiO2", "space_group": "C2/m", "share_of_atoms": 0.5, "formation_energy_eV_per_atom": -1.359, "structure_is_from": "the Materials Project"}], "energy_above_that_mixture_meV_per_atom": 25}, "structure": {"cell": {"a": 5.152, "b": 2.839, "c": 5.583, "beta": 109.5}, "sites": [["Na", "1a", 0, 0, 0], ["Na", "1e", 0.5, 0.5, 0], ["Ni", "1f", 0, 0.5, 0.5], ["Al", "1g", 0.5, 0, 0.5], ["O", "2m", 0.2304, 0, 0.6845], ["O", "2n", 0.289, 0.5, 0.299]], "relaxed_in": "r²SCAN+U (U = 2.4 eV on Ni)", "before_relaxation": {"source": "a calculated one from the Alexandria database", "space_group": "P2/m", "cell": {"a": 5.214, "b": 2.874, "c": 5.664, "beta": 109.52}, "sites": [["Na", "1a", 0, 0, 0], ["Na", "1e", 0.5, 0.5, 0], ["Ni", "1f", 0, 0.5, 0.5], ["Al", "1g", 0.5, 0, 0.5], ["O", "2m", 0.2309, 0, 0.6838], ["O", "2n", 0.2898, 0.5, 0.2995]]}}, "notes_on_the_results": {"notes": ["Through its 6 O, Na1 shares edges with 6 Na, 4 Ni and 2 Al, and corners with 6 Al. Through its 6 O, Na2 shares edges with 6 Na, 2 Ni and 4 Al, and corners with 6 Ni. Through its 6 O, Ni shares edges with 6 Na, 2 Ni and 4 Al, and corners with 6 Na. Through its 6 O, Al shares edges with 6 Na, 4 Ni and 2 Al, and corners with 6 Na.", "The magnetic order is undecided, since the lowest states are too close to rank with confidence.", "The gap depends on the order: in r²SCAN+U and on the same k-points, another state, with opposed spins and no net moment, has a gap that is 0.12 eV wider.", "Occupations of the d shells' natural orbitals, out of 1 for each spin, with U = 2.4 eV on Ni: Ni, majority 1.00 × 3, 0.99, 0.61 and minority 1.00 × 3, 0.34, 0.26.", "The electrons with a U may settle in several states, and this is the lowest that a search found in this cell.", "The band gap is indirect, from Γ to a point near k = (0.5, 0.27, 0). Both edges of the gap belong to the majority spin. The least direct gap within one spin lies at a point near k = (0.5, 0.33, −0.03). Here k is in the reciprocal axes of the conventional cell."]}, "run_times": {"relaxation_and_ground_state": ["The learned potential PET-OMat, first guess at the structure, which DFT may not use (8 atoms): 8 s on 4 vCPUs (Intel Xeon).", "r²SCAN+U single point, 16 runs (8 atoms): from 5 s (60 k-points, spin-polarised, light settings) to 33 s (480 k-points, spin-polarised) on 4 vCPUs (Intel Xeon), summing to 3.5 min.", "r²SCAN+U single point, 10 runs (spin-polarised): from 5 s (16 atoms, 120 k-points, light settings) to 12 s (32 atoms, 60 k-points, light settings) on 16 vCPUs, summing to 76 s.", "r²SCAN+U search for the lowest filling of the orbitals, 3 runs (8 atoms, 45 k-points, spin-polarised, light settings): 7 to 23 s each on 4 vCPUs (Intel Xeon), summing to 52 s.", "r²SCAN+U relaxation (8 atoms, 240 k-points, spin-polarised, 7 steps): 16 s on 16 vCPUs (Intel Xeon).", "r²SCAN+U single point with band energies, 2 runs (8 atoms, 480 k-points, spin-polarised): 8 s (bands at 32 k-points) and 20 s (bands at 422 k-points) on 16 vCPUs (Intel Xeon).", "Together these used 50 vCPU-minutes."]}}